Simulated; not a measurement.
{"material": "amorphous Si₃₃Ge₁₇S₅₀", "nominal_atomic_percent": {"Ge": 17.0, "S": 50.0, "Si": 33.0}, "how_its_cells_were_made": "A learned potential (a NEP) cooled 6 melts of about 100 atoms (starting temperature 1200 K) at 0.7 K/ps, under 0.3 GPa, and another, PET-MAD, annealed them. VASP, in r²SCAN+rVV10 without spin, then relaxed each glass's atoms and volume at 0 K. The melts were cooled under a load, which was chosen to bring six trial glasses near their measured densities. So fast a quench leaves more disorder than a real glass has, and the composition may really crystallise or unmix.", "cell": "Number 5 of 6. One cell's values scatter about the glass's.", "atoms_in_the_cell": {"Ge": 17, "S": 50, "Si": 33}, "structure": {"method": "A learned potential's quench, last relaxed in r²SCAN+rVV10 by our DFT code.", "cubic_cell_side_angstrom": 13.528, "positions_angstrom": {"Ge": [[1.87, 13.23, 12.76], [11.71, 7.77, 7.01], [12.22, 5.55, 12.74], [7.0, 7.01, 5.39], [10.17, 13.49, 12.32], [12.58, 3.27, 11.62], [12.01, 5.89, 5.25], [1.55, 8.58, 2.7], [5.88, 2.66, 10.67], [12.47, 6.69, 2.93], [6.19, 3.07, 6.56], [10.49, 4.2, 2.04], [10.1, 4.38, 4.53], [0.5, 9.48, 12.68], [2.65, 5.09, 4.05], [1.28, 6.25, 2.13], [10.77, 6.46, 1.08]], "S": [[4.46, 10.56, 6.24], [0.31, 2.96, 7.73], [8.77, 1.22, 6.54], [4.89, 2.02, 2.37], [1.93, 4.31, 12.39], [12.37, 10.36, 9.43], [11.54, 2.43, 5.19], [4.85, 7.21, 4.12], [7.18, 4.57, 2.78], [8.41, 7.47, 3.34], [6.72, 4.2, 8.83], [2.05, 9.22, 8.54], [7.87, 9.69, 0.55], [10.5, 3.74, 8.34], [8.26, 10.69, 3.88], [3.87, 10.57, 11.62], [5.59, 12.23, 1.81], [10.64, 0.57, 1.22], [3.8, 6.27, 9.78], [12.67, 3.33, 1.94], [12.34, 13.02, 11.73], [7.05, 8.58, 11.03], [3.63, 3.05, 9.65], [4.46, 4.79, 6.53], [5.12, 12.97, 9.23], [3.6, 9.65, 1.85], [3.94, 0.53, 12.4], [10.35, 2.48, 11.97], [5.34, 7.18, 0.61], [12.76, 11.49, 5.72], [13.26, 5.86, 9.21], [0.41, 0.27, 2.64], [8.4, 6.37, 12.83], [5.4, 4.33, 12.25], [5.65, 13.37, 5.16], [1.3, 3.19, 4.59], [8.36, 11.64, 8.46], [11.37, 0.3, 8.21], [1.66, 6.48, 5.74], [9.95, 6.74, 9.72], [8.33, 1.0, 9.91], [1.93, 7.76, 12.26], [1.2, 12.73, 8.45], [11.84, 10.53, 1.98], [2.27, 13.41, 5.41], [7.94, 1.07, 3.21], [9.55, 8.64, 6.43], [7.64, 2.34, 0.1], [10.31, 9.37, 12.01], [6.85, 12.14, 11.85]], "Si": [[7.4, 9.27, 2.57], [1.0, 6.12, 13.25], [7.02, 7.97, 13.11], [0.94, 10.87, 9.41], [12.53, 3.85, 9.17], [1.57, 12.36, 1.51], [12.84, 9.31, 5.48], [9.61, 9.02, 4.38], [9.26, 0.03, 8.25], [1.79, 11.15, 11.55], [10.68, 2.0, 7.11], [1.46, 8.48, 5.09], [9.73, 2.5, 0.55], [3.65, 11.7, 2.61], [7.66, 4.53, 4.95], [12.72, 1.35, 1.24], [1.17, 11.91, 6.47], [5.96, 0.34, 3.14], [4.65, 4.72, 8.58], [5.28, 8.34, 2.46], [3.64, 4.65, 11.18], [11.77, 8.96, 3.48], [6.93, 2.61, 2.11], [0.36, 10.27, 1.44], [12.23, 9.02, 11.11], [4.81, 12.45, 11.31], [7.15, 12.76, 9.85], [3.92, 12.15, 4.94], [2.43, 9.96, 6.57], [9.02, 7.76, 11.31], [11.94, 6.74, 10.65], [13.45, 1.14, 12.54], [13.26, 3.85, 5.77]]}}, "density": {"method": "The volume that VASP's r²SCAN+rVV10 gave after the learned potential's quench.", "known_error": "It was about 4% under the measured density in 32 chalcogenide glasses and films.", "g_per_cm3": 2.52}, "thermal_conductivity": {"method": "Calculated by the harmonic theory of Allen and Feldman, in r²SCAN+rVV10 without spin, by our plane-wave PAW DFT code. That relaxed the cell's atoms again at its volume, to 0.003 eV/Å, and found its force constants by perturbation theory, at 300 eV and Γ. They were interpolated to 4×4×4 wavevectors, with the long-ranged forces of the Born charges. A mode's diffusivity sums its couplings to the others by the heat flux, and we gave that sum's delta function a Gaussian's standard deviation of 0.75 meV, which is four spacings of the lower half of the modes. The modes have Bose–Einstein statistics, and the structure is frozen at every temperature. Anharmonicity, the long free paths of sound waves, any electrons' heat and a film's interfaces are left out.", "known_error": "It usually reads low, and it failed its check on changes. For about 35 chalcogenide glasses and films at room temperature, it gave a median of about 0.75 of the measured value, and 0.6 to 1.15 for eight in ten. Most bulk selenides read about 0.7, as did Ge₂Sb₂Te₅, the best-measured film, while one laboratory's films and two Te-rich glasses mostly read high. It followed the changes among bulk Ge–Ga–Se glasses, but among like tellurides it did worse than assuming none. Other temperatures are unchecked, and many such glasses soften or crystallise below 600 K.", "at_300_k_w_per_m_k": 0.245, "along_x_y_and_z_at_300_k_w_per_m_k": [0.274, 0.204, 0.258], "by_temperature_w_per_m_k": {"100 K": 0.187, "150 K": 0.215, "200 K": 0.23, "250 K": 0.239, "300 K": 0.245, "400 K": 0.252, "500 K": 0.255, "600 K": 0.257}}, "dielectric_response": {"method": "Perturbation theory in r²SCAN+rVV10 by our DFT code, on one shifted k-point, with the ions' part from the harmonic modes at Γ. One soft mode can dominate that part in a cell.", "known_error": "These weren't checked against measurements, and defect levels in a quenched cell's gap can inflate them. In 99 chalcogenide cells the electronic constant was a median 6% above that of a method in VASP, and the static one 9%.", "electronic_dielectric_constant": 6.12, "static_dielectric_constant": 8.36, "mean_born_charges_e": {"Ge": 0.92, "S": -1.52, "Si": 1.83}}, "run_times": ["r²SCAN+rVV10 relaxation, perturbation theory with a field and Allen–Feldman sums in our DFT code (100 atoms): 448 s on 16 vCPUs (AMD EPYC)."]}